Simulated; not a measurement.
{"property": "capture of carriers at a defect's level", "host": "wurtzite AlN", "formula": "AlN", "space_group": "P6_3mc", "defect": "Sr on a site of Al", "symbol": "Sr_Al", "level": "(+1/0)", "series": ["Capture at the levels of Sr_Al in wurtzite AlN", "Capture at the (+1/0) level of Sr_Al in wurtzite AlN, alone and with a neighbouring defect", "Capture at the (+1/0) level of defects on a site of Al in wurtzite AlN", "Capture at the (+1/0) level of Sr on a cation's site, in several hosts"], "method": "Every value is calculated by DFT, and not measured, in our plane-wave PAW DFT code. Each is under its method's name: the screened hybrid HSE06; DD-r²SCAN, which is r²SCAN with a share of 1/ε∞ = 0.236 of unscreened exact exchange; the middle-range hybrid HISS; or plain r²SCAN, whose gap is too narrow. The cell has 160 sites, on r²SCAN's lattice, with one mean-value k-point and smooth cutoffs centred on 480 eV (HSE06 and HISS) and 510 eV (DD-r²SCAN and r²SCAN). Each charge's start came from a search of many sites, shapes and spins in r²SCAN and HSE06. HSE06 relaxed those starts. To find two states that a downhill path joins, one charge's structure is then given the other charge and relaxed. Each method relaxed both states at those spins, and followed each along the line through the minima, with closed shells kept unpolarised. Lower electronic states were searched for at both minima's structures, and not at the other points. The points take a looser SCF tolerance than the default, which moved a test's energy by under 0.2 meV. Where the carrier leaves its orbital on the defect, the difference of the two curves is extended as a straight line. Levels have Kumagai and Oba's correction (Phys. Rev. B 89, 195205), and count from that method's own band edges. The ions beyond the cell are added, as a second vibration that a point charge displaces, to the relaxation energies, Huang–Rhys factors, light, barriers and cross-sections. Cross-sections follow Alkauskas, Yan and Van de Walle (Phys. Rev. B 90, 075202), on each method's anharmonic curves. All take HSE06's electron–phonon coupling with the bands within 26 meV of the edge, uncorrected for the cell's charge, and a point charge's Sommerfeld factor at HSE06's harmonic mean mass. That analysis is by our own code. There is no spin–orbit coupling, dispersion term, vibrational entropy or narrowing of the gap by vibrations.", "lab_check": {"result": "This kind missed most of the marks that were set before it was compared with measurements. Only its levels passed. The figures are HSE06's, mostly for Si, Ge and GaN, and no gate oxide or silicon nitride was checked.", "levels": "Passed in HSE06 and DD-r²SCAN, and missed in the other two. 55 of 57 were found, and missed by 0.13 eV on average (10% of the gap), and by up to 0.67. DD-r²SCAN's missed by 0.13, HISS's by 0.18 and r²SCAN's by 0.28. Differences within a host missed by 0.14 eV, which is 90% of their mean size, though those over 0.2 eV had the right sign in 93% of pairs. The only three in oxides (Ga₂O₃ and ZnO) were all about 0.4 eV too shallow (34 to 71% of their depth). HSE06's gaps of GaN and AlN are 8% too narrow, and the other hybrids' 5 to 16% too wide. Oxides' gaps may be further off.", "relaxation_energies": "Missed. 20 were too large by 0.17 eV on average (53% of the measured mean), as an offset and not a factor, and the other hybrids' were larger still. In GaN about 0.07 eV of that comes from how the measured ones are defined. Changes within a host were good to 28%, and those over 0.1 eV had the right sign in 96% of pairs. Ten phonon energies were 37% too low, largely as they leave out the ions beyond the cell.", "light": "Missed. All 16 energies were too low, by 0.45 eV on average (17%; DD-r²SCAN's missed by 12% and HISS's by 11%) and by up to 1.3 in ZnO, though changes over 0.2 eV within a host all had the right sign. Ten widths in GaN were within 11% on average, but their order was unreliable.", "cross_sections": "Missed badly. 30 of 44 got a value. The 16 that release under three times their relaxation energy were off by a median factor of 10, and by up to 10⁵. The other 14 were off by a median factor of about 6,000, and by up to 10¹⁰ or more, nearly all too low, as were all 7 at attractive centres.", "barriers": "Missed. The cross-sections' own had a value for only 11, which missed by 0.02 eV on average, or as much as their size. Of the 16 classical barriers on the curves, 8 were under 0.1 eV, and the rest were 0.12 to 2.3 eV. So a high barrier or a small cross-section here doesn't show that the real capture is slow."}, "known_error": "A random sample, of 69 levels of 25 defects, was repeated in HSE06 in a cell about twice as large, at one k-point. In gaps over 2 eV the levels moved by 0.3% of the gap on average, the relaxation energies by 1.5% of their mean and the barriers by 5% of theirs. In narrower gaps those were 1.3%, 7% and 27%, the last mostly in a few cases. Cross-sections typically moved under twofold, but at worst by over 10⁵ (in Ge). By the later, fuller set of those repeats, about one in nine distances between the minima, and one in seven Huang–Rhys factors, moved by 10% or more. Searching 26 crossings in all coordinates changed their barriers by about 20% of their mean, and lowered 5 by over 0.1 eV. In a small cell, VASP's HSE06 repeated 172 sums of the two relaxation energies to 0.3% of their mean in the wider gaps, and to 0.5% in the narrower. In one more it ended in another electronic state, and was 55% higher. A barrier that rests on an extended curve is rough. Searching 47 defects again, with three times the random moves, found a state that was over 0.1 eV lower at 5 of their 154 stable charges (3%), all in oxides.", "definitions": "Q is the mass-weighted distance along the straight line from the higher charge's minimum (x = 0) to the lower's (x = 1). A charge's relaxation energy is its energy at the other's structure above its own minimum. Its phonon energy is from the cell's curvature along Q about that minimum, and its Huang–Rhys factor counts the phonons in its relaxation. A barrier on the curves is the least classical energy at which the two states meet, with the carrier at its band's edge. Tunnelling or a crossing off the line can make a real activation energy far lower, and a repulsive centre's field adds to it. Marcus's is (released − λ)²/4λ, for the mean relaxation energy λ, where the two are within twofold. A capture is inverted if it releases more than the final charge's relaxation energy. Light's energies are vertical ones, between the level and that band's edge. They're given where they lie in the gap and both charges keep the carrier on the defect, and don't show that it glows. A width is at half height, for a Gaussian. It takes one vibration along the line for all those in the cell, and so is narrower than they would give wherever soft and stiff ones both take part. A cross-section is for direct capture by many phonons alone, into one final structure, and is the coefficient over √(3kT/m), with the density-of-states mass. It leaves out capture through excited or hydrogen-like states, other vibrations, Auger capture and light, so a real one can be far larger. The carrier is taken to be in its band, though many oxides trap holes by themselves. A host's atom between the sites, with an empty site beside it, has sometimes just swung aside by about 1 Å, with its bonds whole. A small v is a vacancy.", "notes_with_values_in_HSE06_unless_they_name_another_method": ["Some of these results are doubtful; see the notes after them."], "band_gap_eV": {"HSE06": 5.59, "DD-r²SCAN": 6.65, "HISS": 6.62, "r²SCAN": 4.91}, "level_above_valence_band_eV": {"HSE06": 0.73, "DD-r²SCAN": 1.28, "HISS": 1.19, "r²SCAN": 0.29}, "distance_between_the_minima_u½Å": {"HSE06": 1.95, "DD-r²SCAN": 1.95, "HISS": 1.93, "r²SCAN": 1.76}, "longest_move_of_an_atom_Å": {"HSE06": 0.16, "DD-r²SCAN": 0.15, "HISS": 0.15, "r²SCAN": 0.14}, "part_of_each_relaxation_energy_from_ions_beyond_the_cell_eV": 0.2, "states": [{"charge": 1, "net_spin_μB": 2, "structure_in_HSE06": "One Sr lies on a 4-fold site of Al, with 5 N at 2.28 to 2.90 Å.", "relaxation_energy_eV": {"HSE06": 0.68, "DD-r²SCAN": 0.84, "HISS": 0.9, "r²SCAN": 0.42}, "phonon_energy_meV": {"HSE06": 35, "DD-r²SCAN": 37, "HISS": 39, "r²SCAN": 29}, "Huang_Rhys_factor": {"HSE06": 15.0, "DD-r²SCAN": 19.0, "HISS": 20.0, "r²SCAN": 9.2}}, {"charge": 0, "net_spin_μB": 1, "structure_in_HSE06": "One Sr lies on a 4-fold site of Al, with 5 N at 2.28 to 2.96 Å.", "relaxation_energy_eV": {"HSE06": 0.7, "DD-r²SCAN": 0.86, "HISS": 0.92, "r²SCAN": 0.45}, "phonon_energy_meV": {"HSE06": 37, "DD-r²SCAN": 40, "HISS": 42, "r²SCAN": 32}, "Huang_Rhys_factor": {"HSE06": 15.0, "DD-r²SCAN": 18.0, "HISS": 19.0, "r²SCAN": 9.7}}], "electron_capture": {"reaction": "Sr_Al(+1) + e⁻ → Sr_Al(0)", "centre": "attractive", "energy_released_eV": {"HSE06": 4.86, "DD-r²SCAN": 5.37, "HISS": 5.43, "r²SCAN": 4.62}, "barrier_rests_on_an_extended_curve_in": "DD-r²SCAN, HISS and r²SCAN", "barrier_on_the_curves_eV": {"HSE06": "not found, as the level stops moving", "DD-r²SCAN": "over 2.5", "HISS": "over 2.5", "r²SCAN": "over 2.5"}, "Marcus's_barrier_eV": {"HSE06": "over 2.5", "DD-r²SCAN": "over 2.5", "HISS": "over 2.5", "r²SCAN": "over 2.5"}, "emitted_light_eV": {"HSE06": 4.16, "DD-r²SCAN": 4.51, "HISS": 4.51, "r²SCAN": 4.16}, "its_width_at_0_K_eV": {"HSE06": 0.39, "DD-r²SCAN": 0.49, "HISS": 0.52, "r²SCAN": 0.38}, "absorbed_light_that_frees_the_carrier_eV": {"HSE06": 5.54, "DD-r²SCAN": 6.21, "HISS": 6.33}, "doubts_on_the_cross_section": "An attractive centre often captures much faster through its hydrogen-like states.", "direct_multiphonon_cross_section_at_300_K_cm²": {"DD-r²SCAN": "under 1e-24", "HISS": "under 1e-24", "r²SCAN": "under 1e-24"}, "in_HSE06": {"coupling_eV_per_u½Å": 0.0042, "coupling_taken_at": "Sr_Al(+1)", "Sommerfeld_factor_at_300_K": 11.0}}, "hole_capture": {"reaction": "Sr_Al(0) + h⁺ → Sr_Al(+1)", "centre": "neutral", "energy_released_eV": {"HSE06": 0.73, "DD-r²SCAN": 1.28, "HISS": 1.19, "r²SCAN": 0.29}, "barrier_rests_on_an_extended_curve_in": "HSE06, DD-r²SCAN and HISS", "barrier_on_the_curves_eV": {"HSE06": 0.0, "DD-r²SCAN": 0.07, "HISS": 0.02, "r²SCAN": 0.01}, "Marcus's_barrier_eV": {"HSE06": 0.0, "DD-r²SCAN": 0.05, "HISS": 0.02, "r²SCAN": 0.01}, "emitted_light_eV": {"HSE06": 0.05, "DD-r²SCAN": 0.44, "HISS": 0.28}, "absorbed_light_that_frees_the_carrier_eV": {"HSE06": 1.43, "DD-r²SCAN": 2.14, "HISS": 2.11, "r²SCAN": 0.74}, "direct_multiphonon_cross_section_at_300_K_cm²": {"HSE06": 7.3e-15, "DD-r²SCAN": 1.7e-15, "HISS": 3.8e-15, "r²SCAN": 6.1e-15}, "its_range_among_the_hybrids_in_decades": 0.6, "in_HSE06": {"coupling_eV_per_u½Å": 0.025, "coupling_taken_at": "Sr_Al(+1)", "Sommerfeld_factor_at_300_K": 1.0, "coefficient_at_300_K_cm³_per_s": 6.8e-08, "cross_section_cm²": {"150 K": 1.1e-14, "450 K": 5.4e-15}, "its_activation_energy_near_300_K_eV": -0.02}}, "agreement_between_methods": {"the_level_lies": {"in the gap's lower half": "HSE06, DD-r²SCAN, HISS and r²SCAN"}, "the_lower_barrier_on_the_curves_is": {"the hole's": "DD-r²SCAN, HISS and r²SCAN"}, "the_electron's_capture_is": {"inverted": "HSE06, DD-r²SCAN, HISS and r²SCAN"}, "the_hole's_capture_is": {"inverted": "HSE06, DD-r²SCAN and HISS", "not inverted": "r²SCAN"}, "range_of_λ_among_the_hybrids_as_percent_of_its_mean": 27}, "atoms_in_HSE06": {"orbital_that_takes_the_carrier": "By Löwdin's projections at x = 0.5 and one k-point, which can make like atoms differ, it has 61% on N2 (mostly p), 6% on Sr1 (mostly d), 5% on N7 (mostly p) and 5% on N8 (mostly p), and 3% on the half of the atoms that is furthest from the defect.", "bonds_and_near_distances_that_change_most_Å_from_+1_to_0": ["Al2–N2 1.937 → 1.835", "Al3–N2 1.903 → 1.821", "N2–Al1 1.901 → 1.823", "N5–Sr1 2.898 → 2.956", "Al1–N6 1.880 → 1.919", "Al2–N5 1.901 → 1.940"], "columns": "atom | place at x = 0, in Å from the defect's middle | move to x = 1, in Å | moments at x = 0 and 1, in μB | Bader charges likewise", "nearest_atoms": ["Sr1 | 0.00 0.00 0.00 | -0.11 0.08 0.04 | 0.16 0.08 | 1.45 1.42", "N1 | -1.90 -1.11 -0.58 | -0.03 -0.03 -0.02 | 0.02 0.01 | -2.36 -2.37", "N2 | 1.84 -1.20 -0.66 | -0.13 0.07 0.06 | 0.65 0.01 | -1.78 -2.38", "N3 | -0.12 2.20 -0.66 | 0.01 0.05 -0.02 | 0.66 0.65 | -1.78 -1.79", "N4 | -0.11 -0.07 2.32 | 0.00 -0.01 0.06 | 0.01 0.01 | -2.39 -2.40", "N5 | -0.10 -0.06 -2.90 | -0.01 0.01 -0.01 | 0.01 0.01 | -2.46 -2.47", "Al1 | 3.13 -0.05 0.13 | -0.08 -0.06 -0.04 | 0.02 0.00 | 2.48 2.48", "Al2 | 1.51 -1.01 -2.56 | -0.01 0.00 0.14 | 0.02 0.00 | 2.48 2.48", "Al3 | 1.48 -2.90 0.12 | 0.01 0.09 -0.04 | 0.02 0.00 | 2.48 2.48", "N6 | 2.96 1.71 -0.50 | 0.01 0.00 0.00 | 0.00 0.00 | -2.48 -2.48", "N7 | 4.59 -0.98 -0.51 | 0.01 0.01 0.01 | 0.05 0.00 | -2.44 -2.48", "N8 | 3.03 -3.70 -0.50 | 0.00 -0.02 0.01 | 0.05 0.00 | -2.44 -2.48"]}, "curves_in_HSE06": {"columns": "x | Q in u½Å | the cell's energy in eV above its own minimum, of Sr_Al(+1) | of Sr_Al(0). Brackets mark a point that the curve leaves out, as one charge's electrons are changing their state there or before it, and a dash one that wasn't obtained.", "points": ["-2.24 | -4.38 | 2.568 | –", "-1.61 | -3.15 | 1.386 | –", "-1.04 | -2.03 | 0.592 | (1.275)", "-0.50 | -0.98 | 0.140 | 0.765", "0.00 | 0.00 | 0.000 | 0.500", "0.25 | 0.49 | 0.035 | 0.322", "0.50 | 0.98 | 0.139 | 0.151", "0.75 | 1.47 | 0.302 | 0.039", "1.00 | 1.95 | (0.479) | 0.000", "1.48 | 2.89 | (0.705) | 0.149", "1.96 | 3.82 | – | 0.608", "2.44 | 4.77 | – | 1.405", "2.95 | 5.75 | – | 2.604"]}, "host_crystal": {"primitive_cell_Å": ["3.1071 0.0000 0.0000", "-1.5536 2.6908 0.0000", "0.0000 0.0000 4.9789"], "supercell_matrix": [[-4, 0, 0], [1, -2, 2], [2, 5, 0]], "nearest_image_Å": 12.4, "means_over_directions_in_r²SCAN": {"optical_permittivity": 4.24, "static_permittivity": 8.23, "mean_longitudinal_optical_phonon_meV": 113}, "masses_of_one_band_and_valley_in_HSE06": {"electron": {"density_of_states": 0.3, "harmonic_mean": 0.3}, "hole": {"density_of_states": 1.6, "harmonic_mean": 0.64}}}, "notes_on_the_results": {"notes_with_values_in_HSE06_unless_they_name_another_method": ["In HSE06 the level stops moving along the line before it reaches the conduction band. An excited state, which an extended curve may follow, or other motions could still take it there, so this doesn't show that electrons are captured slowly.", "In HSE06 the carrier moves to other atoms on the way to the conduction band, and the curves follow it. Its first orbital might still reach the band.", "In HSE06 the carrier changes its orbital on the defect between the minima. The curves keep to one orbital, so barriers beyond that change are less sure.", "In r²SCAN the carrier moves to other atoms on the way to the conduction band, and the curves follow it. Its first orbital might give a lower barrier."]}, "run_times": ["HSE06 relaxation and search for lower electronic states in our DFT code, 3 runs (160 atoms): 20 to 28 s each on one H100.", "HSE06 in our DFT code: both charges' relaxations, the points of both curves, and the searches for lower electronic states (160 atoms): 150 s on one H100.", "HSE06 relaxation of the perfect supercell, and band edges in the primitive cell, in our DFT code (160 atoms): 16 s on one H200.", "HSE06 electron–phonon couplings with the band edges in our DFT code (160 atoms): 105 s on one H100.", "DD-r²SCAN in our DFT code: both charges' relaxations, the points of both curves, and the searches for lower electronic states (160 atoms): 172 s on one H100.", "DD-r²SCAN relaxation of the perfect supercell, and band edges in the primitive cell, in our DFT code (160 atoms): 17 s on one H200.", "HISS in our DFT code: both charges' relaxations, the points of both curves, and the searches for lower electronic states (160 atoms): 224 s on one H100.", "HISS relaxation of the perfect supercell, and band edges in the primitive cell, in our DFT code (160 atoms): 34 s on one H200.", "r²SCAN in our DFT code: both charges' relaxations, the points of both curves, and the searches for lower electronic states (160 atoms): 650 s on 32 vCPUs (AMD EPYC 9755).", "r²SCAN relaxation of the perfect supercell, and band edges in the primitive cell, in our DFT code (160 atoms): 12 s on one H200."]}